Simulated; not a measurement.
{"formula": "Tb3Zn11", "space_group": "Immm", "property": "optical response and colour of a metal", "method": {"name": "r²SCAN", "program": "our DFT code", "known_error": "In our tests on 21 metals, its reflectance near 633 nm missed the measured one by 4 percentage points in the median, but by 19 to 28 in copper, TiN and AuAl₂, and in an earlier test by 38 in VN."}, "notes": ["The spectrum is that of independent particles, without local fields or spin–orbit coupling. The free electrons' damping isn't calculated, but taken as 0.1 eV. The transitions between bands are smeared by 0.1 eV, and their lifetimes, which would smooth peaks and dips, are left out.", "A reflectance is a flat surface's at normal incidence, and the colour is that of its mirror reflection in daylight. They and ε are means over polarisations. The film is free-standing and has that mean ε, and the sunlight is AM1.5G. The sphere is far smaller than the wavelength, and a value for a range is a mean over photon energy.", "The 4f electrons of Tb are held in the core, so every transition from or to them is missing.", "The lowest plasmon is taken as the first energy at which ε₁ rises through zero with an ε₂ under 2, or under 5 if that zero is sharp. The strongest peak of energy loss can lie far higher. Over 8 eV ε₁ often grazes zero, so the plasmon can be many eV wide, and another zero could have counted. Its energy hasn't been tested against measurement.", "The remaining notes are on the crystal's structure and ground state.", "Tb is calculated as trivalent, with its 4f electrons held in the core, so their moment and levels are left out. Its PAW file is pslibrary's, regenerated with an added f projector that was set by agreement with VASP."], "structure": {"cell": {"a": 4.347, "b": 8.73, "c": 12.862}, "sites": [["Tb", "2a", 0, 0, 0], ["Tb", "4i", 0, 0, 0.2933], ["Zn", "2d", 0.5, 0, 0.5], ["Zn", "4h", 0, 0.1814, 0.5], ["Zn", "8l", 0, 0.2827, 0.1397], ["Zn", "8l", 0, 0.3597, 0.3436]], "relaxed_in": "r²SCAN", "starting_structure": "a calculated one from the Materials Project"}, "values": {"unscreened_plasma_energy_of_free_electrons_eV": 4.13, "least_unscreened_plasma_energy_over_polarisations_eV": 3.43, "polarisation_of_plasmon_and_onset": "along a", "lowest_plasmon_eV": 13.4, "interband_onset_eV": null, "reflectance_percent": {"450 nm": 58, "550 nm": 55, "633 nm": 63, "650 nm": 63}, "permittivity_at_633_nm": {"ε1": -9.0, "ε2": 21}, "interband_ε2": {"0.5 eV": 79, "0.75 eV": 44, "1 eV": 33, "1.25 eV": 35, "1.5 eV": 32, "2 eV": 20, "3 eV": 13, "5 eV": 8.6}, "plasmonic_quality_−ε1/ε2_at_633_nm": 0.42, "colour_CIELAB": {"L*": 80, "a*": 4, "b*": -1, "C*": 4}, "sunlight_absorbed_by_an_opaque_piece_percent": 37, "daylight_through_a_10_nm_film_percent": 23, "width_of_hyperbolic_range_eV": 0.0, "absorption_of_a_small_sphere_in_water_um2_per_um3": {"400 to 700 nm": 15, "700 to 1350 nm": 4.6}, "mean_interband_ε2_from_800_to_2500_nm": 40}, "ground_state": {"method": "r²SCAN", "program": "our DFT code", "energy_above_hull_meV_per_atom": 0, "magnetic_order_without_4f_moments": "none"}, "notes_on_the_results": {"notes": ["The free electrons' plasma energy is 4.13 eV (5.1 along a, 3.4 along b and 3.6 along c). The plasmon is given for light polarised along a, where the crystal conducts best. That polarisation's ε₁ first rises through zero at 2.14 eV, but with an ε₂ of 12 that is too damped to count as a plasmon. The lowest zero that is sharp, or has little loss, is the plasmon at 13.40 eV.", "For light polarised along a, the ε₂ of the transitions between bands is already over 1 at 0.3 eV, the lowest energy that is looked at, so no onset is given. A clear window, in which it stays under 1 just above the plasmon, is looked for only where the plasmon lies under 5 eV.", "At 633 nm, by axis, ε is −4.2 + 14i along a, −13 + 27i along b and −10 + 23i along c. Depending on the polarisation, it reflects 55% along a, 68% along b and 65% along c, a contrast of 14 points by the unrounded values.", "The absorption of a small sphere of it in water has no strong, clear peak between 0.5 and 5 eV, but rises to 64 μm² per μm³ by 5 eV. The sphere's plasmon needs ε₁ near −3.5 and a small ε₂.", "From 2.14 eV to 2.83 eV, ε₁ is negative for one polarisation and positive for another, and that is the widest of several such stretches. But to count as hyperbolic it has to be larger in size than ε₂ in both, and no such range is 0.05 eV wide. Within that stretch it comes nearest at 2.28 eV, where ε is 2.6 + 14i along a, −7.3 + 24i along b and −5.2 + 18i along c."]}, "run_times": {"this_property": ["Our DFT code, r²SCAN single point with independent-particle optics (14 atoms, 288 k-points, 87 empty bands): 60 min on 4 vCPUs (AMD EPYC)."]}}